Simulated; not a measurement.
{"formula": "PdV2S4", "space_group": "P-1", "property": "Bader charges", "method": {"name": "r²SCAN, with Bader's analysis of the density", "program": "our DFT code", "known_error": "In our tests on over 100 crystals, our DFT code's and VASP's mean charges of an element differed by 0.01 e in the median, and by about 0.3 e at most, in perchlorates, where our DFT code's match a calculation with all the electrons."}, "notes": ["Sites are numbered by element in the order of the structure's list, and are given only where an element's atoms differ by 0.05 e or more.", "A Bader charge is not an oxidation state: in a salt it's usually smaller, and in an alloy it also counts how the atoms share the space.", "Our own script averages the atoms' charges, and gives any maximum of the density on a bond between two like atoms of a non-metal or metalloid to those atoms.", "The remaining notes are on the crystal's structure and ground state.", "r²SCAN can choose the wrong magnetic order, or give one to a crystal that really has none."], "caution": "The crystal's structure or ground state is in some doubt; see the notes after the results.", "structure": {"cell": {"a": 3.484, "b": 5.991, "c": 6.563, "alpha": 63.57, "beta": 81.34, "gamma": 86.35}, "sites": [["Pd", "1a", 0, 0, 0], ["V", "2i", 0.2541, 0.2221, 0.4888], ["S", "2i", 0.1797, 0.7966, 0.7579], ["S", "2i", 0.3012, 0.6858, 0.2996]], "relaxed_in": "r²SCAN", "starting_structure": "a calculated one from the Alexandria database"}, "values": {"mean_charges_e": {"Pd": 0.41, "V": 1.52, "S": -0.86}, "charges_of_unlike_sites_e": {"S1": -0.89, "S2": -0.83}, "mean_basin_volumes_Å3": {"Pd": 16.4, "V": 9.3, "S": 21.5}}, "ground_state": {"method": "r²SCAN", "program": "our DFT code", "energy_above_hull_meV_per_atom": 56, "magnetic_order": "antiferromagnetic"}, "notes_on_the_results": {"notes": ["The remaining notes are on the crystal's structure and ground state.", "The crystal's relaxation began in space group C2/m with 7 atoms in the primitive cell, and didn't keep that symmetry.", "Against the structure on which the magnetic orders were first compared, the lowest one's relaxation strains the crystal by up to 9.3% and shifts atoms by up to 0.20 Å.", "Calculated moments can open a gap as narrow as this crystal's in one that is really a metal, as r²SCAN's do in TaSe₂, though a real gap may also be wider."]}, "run_times": {"this_property": ["Our DFT code, r²SCAN single point with Bader charges (14 atoms, 180 k-points, spin-polarised): 32 s on 16 vCPUs (AMD EPYC)."]}}